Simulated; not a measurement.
{"material": "Ta on InP(001)", "family": "semiconductors under one contact", "design": {"semiconductor": "InP", "face": "(001)", "contact": "Ta"}, "name": "Ta on InP(001)", "semiconductor": "InP", "semiconductor_face": "(001)", "contact": "Ta", "contact_structure": "bcc", "contact_space_group": "Im-3m", "spin": "none, so any magnetic order is left out", "terminating_element": null, "segregated_element": null, "method": "Periodic cells of alternating semiconductor and contact, each with two interfaces and its own orientation of the contact, which takes the strain. The learned potential PET-MAD chose each cell's endings and arrangement. Our DFT code then relaxed all but the semiconductor's middle in r²SCAN (PAW, 480 eV). A barrier joins r²SCAN's Fermi level to the bulk's HSE06 band edges through the electrostatic potential in that middle, with spin–orbit coupling in the valence edge. It and the interface energy are means of the cell's two interfaces. The interface energy is against the bulk semiconductor and the strained contact, whose strain energy is the learned potential's, at the chemical potentials given, and against the pure element for any added atoms. A relaxation has settled once its forces are under 0.12 eV/Å and the next step promises under 0.03 eV, or once they are under 0.35 eV/Å and two steps have gained under 0.03 eV.", "check_against_measurements": {"summary": "The calculated electron barriers were compared with 84 published values, for cleanly laid metals and a few silicides on 16 semiconductors, and their difference between two semiconductors under one contact was 0.42 eV off (root mean square), or 0.38 eV without two partly finished cases. Diamond, SiC, GaN and ZnO were then set aside, as their barriers had been 0.6 to 1.2 eV off in separate checks of changing the contact, and on the other eleven it was 0.30 eV off, against 0.58 eV for predicting none, with barriers that were 0.16 eV too low on average, and nearly 0.4 eV on ZnS, ZnTe and CdTe. The difference between two contacts on one III–V crystal was worse than predicting none, and so was that between two nitrides or other such compounds on Si or Ge. On Ge, counting a later comparison, six of the seven contacts that were calculated under 0.35 eV measure 0.49 to 0.60. The ordered alloys, InAs, GaSb, AlSb, AlP, BP, BAs, BeTe, CdSe, the polar faces of CdS, compound contacts on any of these but Si and Ge, hole barriers, interface energies and the effect of changing the face are unchecked.", "properties": {"electron barrier": {"bar": "missed, with an error in a change of 0.42 eV, against a bar of 0.40 and 1.50 for predicting no change, once two partly finished cases are counted", "least_change_taken_as_resolved": "0.45 eV"}}, "failed": {"a barrier's change between two contacts on one III–V crystal": "an error in a change of 0.22 eV, against a bar of 0.40 and 0.17 for predicting no change", "a barrier's change between two nitrides or other such compounds on Si or Ge": "an error in a change of 0.36 eV, against a bar of 0.40 and 0.26 for predicting no change"}}, "notes": ["a negative interface energy may mean that the two crystals gain by reacting, or may come from a free chemical potential's being put in the middle of its range. The barrier is that of the arrangements found, and another search could give a different one", "every interface is clean and at 0 K; the search lets the outer 3 to 4 Å of each crystal mix, which for a reactive metal can take up most or all of the contact, as that may be only 11 Å thick", "the search is short and can miss the lowest arrangement, and the barriers have no image lowering or band bending", "the k-mesh is shifted to leave out the zone's centre, so states at a band's very edge aren't sampled; a negative barrier means that the Fermi level lies in the band, and its size is rough", "VASP supplied the band edges' small steps from the k-mesh to the true extrema, and the spin–orbit shift"], "caution": "Some of these results are doubtful; see the notes after them.", "electron_barrier_eV": 0.35, "hole_barrier_eV": 0.99, "hse06_band_gap_eV": 1.34, "interface_energy_J_per_m2": -0.63, "values_are": "means over the cells", "cells_without_a_result": 0, "barrier_standard_error_eV": 0.18, "barrier_standard_error_is": "from the difference between a cell's two interfaces", "chemical_potentials_against_the_elements_eV": {"In": -0.38, "P": -0.38, "Ta": 0.0}, "cells": [{"contact_face": "(100)", "contact_strains_percent": [-0.1, -0.1], "area_angstrom2": 87.1, "formula": "In40P48Ta64", "electron_barrier_eV": 0.35, "hole_barrier_eV": 0.99, "interface_energy_J_per_m2": -0.63, "rough_electron_barriers_at_the_semiconductors_upper_and_lower_faces_from_the_field_in_its_middle_eV": [0.17, 0.52], "k_mesh": [4, 4, 1], "largest_force_eV_per_angstrom": 0.107, "relaxation_settled": true, "thickest_mixed_layer_angstrom": 0.0, "contact_atoms": 64, "contact_atoms_over_3.6_angstrom_from_the_semiconductors": 35, "structure_from_the_learned_potential": {"lattice_angstrom": [[4.174, 8.349, 0.0], [-8.349, 4.174, 0.0], [1.745, -5.159, 38.314]], "species": ["Ta", "Ta", "Ta", "Ta", "Ta", "Ta", "Ta", "Ta", "Ta", "Ta", "Ta", "Ta", "Ta", "Ta", "Ta", "Ta", "P", "P", "P", "P", "P", "P", "P", "In", "In", "In", "In", "In", "P", "P", "P", "P", "P", "In", "In", "In", "In", "In", "P", "P", "P", "P", "P", "In", "In", "In", "In", "In", "P", "P", "P", "P", "P", "In", "In", "In", "In", "In", "P", "P", "P", "P", "P", "In", "In", "In", "In", "In", "P", "P", "P", "P", "P", "In", "In", "In", "In", "In", "P", "P", "P", "P", "P", "In", "In", "In", "In", "In", "P", "P", "P", "P", "P", "In", "In", "In", "In", "In", "P", "P", "P", "P", "P", "P", "Ta", "Ta", "Ta", "Ta", "Ta", "Ta", "Ta", "Ta", "Ta", "Ta", "Ta", "Ta", "Ta", "Ta", "Ta", "Ta", "Ta", "Ta", "Ta", "Ta", "Ta", "Ta", "Ta", "Ta", "Ta", "Ta", "Ta", "Ta", "Ta", "Ta", "Ta", "Ta", "Ta", "Ta", "Ta", "Ta", "Ta", "Ta", "Ta", "Ta", "Ta", "Ta", "Ta", "Ta", "Ta", "Ta", "Ta", "Ta"], "cartesian_positions_angstrom": [[-1.253, 4.594, -15.2], [-5.44, 6.678, -15.188], [1.863, 5.634, -15.178], [-3.34, 10.845, -15.182], [-4.404, 3.538, -15.182], [0.805, 8.76, -15.18], [-2.289, 7.711, -15.162], [-0.224, 1.457, -15.156], [2.887, 7.721, -13.525], [-6.462, 4.589, -13.52], [0.828, 3.536, -13.488], [-4.377, 8.756, -13.442], [-2.33, 2.506, -13.458], [-3.351, 5.621, -13.441], [-0.209, 6.674, -13.383], [-1.265, 9.811, -13.314], [-1.244, 4.528, -12.554], [1.909, 5.602, -12.532], [-4.385, 3.571, -12.525], [0.882, 8.786, -12.503], [-3.426, 10.949, -12.51], [-5.462, 6.663, -12.492], [-2.33, 7.698, -12.465], [-1.526, 2.114, -10.534], [-1.743, 10.338, -10.427], [-6.924, 6.254, -10.243], [-1.454, 6.316, -10.167], [1.418, 6.283, -10.053], [-6.245, 4.109, -8.969], [2.105, 8.444, -8.908], [-2.08, 4.139, -8.935], [-6.305, 8.308, -8.812], [-2.081, 8.387, -8.788], [0.038, 8.421, -7.34], [-4.171, 4.205, -7.461], [-4.197, 8.334, -7.371], [0.018, -0.07, -7.428], [-0.059, 4.146, -7.326], [-4.17, 2.157, -5.902], [-4.174, 6.244, -5.916], [-4.176, 10.418, -5.902], [-0.001, 2.026, -5.914], [0.002, 6.28, -5.911], [2.087, 6.262, -4.428], [-2.087, 2.087, -4.428], [-2.087, 6.262, -4.428], [-2.087, 10.436, -4.428], [-6.262, 6.262, -4.428], [2.087, 8.349, -2.952], [-2.087, 4.174, -2.952], [-2.087, 8.349, -2.952], [-6.262, 4.174, -2.952], [2.087, 4.174, -2.952], [-4.174, 8.349, -1.476], [0.0, 0.0, -1.476], [0.0, 4.174, -1.476], [0.0, 8.349, -1.476], [-4.174, 4.174, -1.476], [-4.174, 10.436, 0.0], [0.0, 2.087, 0.0], [0.0, 6.262, 0.0], [-4.174, 2.087, 0.0], [-4.174, 6.262, 0.0], [-2.087, 6.262, 1.476], [-2.087, 10.436, 1.476], [-6.262, 6.262, 1.476], [2.087, 6.262, 1.476], [-2.087, 2.087, 1.476], [-2.087, 8.349, 2.952], [-6.262, 4.174, 2.952], [2.087, 4.174, 2.952], [2.087, 8.349, 2.952], [-2.087, 4.174, 2.952], [0.0, 4.174, 4.428], [0.0, 8.349, 4.428], [-4.174, 4.174, 4.428], [-4.174, 8.349, 4.428], [0.0, 0.0, 4.428], [-0.001, 6.26, 5.906], [-4.116, 2.081, 5.91], [-4.17, 6.28, 5.927], [-4.18, 10.415, 5.926], [-0.06, 2.093, 5.907], [-6.315, 6.316, 7.316], [2.07, 6.276, 7.396], [-2.086, 2.096, 7.49], [-2.072, 6.246, 7.398], [-2.039, 10.381, 7.317], [-6.268, 4.173, 8.672], [1.996, 8.31, 8.929], [-1.993, 4.225, 8.952], [-1.959, 8.349, 8.933], [1.939, 4.168, 8.934], [-4.185, 8.33, 10.103], [-4.245, 4.382, 10.21], [-4.12, 12.297, 10.212], [-0.026, 7.908, 10.723], [0.029, 4.648, 10.753], [-3.587, 6.735, 12.186], [-4.844, 9.872, 12.193], [-6.834, 5.74, 12.215], [-1.602, 10.868, 12.219], [-2.582, 3.591, 12.345], [2.499, 8.838, 12.346], [-3.714, 11.956, 13.075], [-4.722, 4.648, 13.077], [1.421, 6.716, 13.139], [-1.524, 5.711, 13.168], [0.459, 9.879, 13.193], [-0.544, 2.551, 13.2], [-2.67, 8.857, 13.207], [-5.766, 7.749, 13.206], [-0.576, 7.785, 14.866], [-3.677, 6.741, 14.872], [-4.76, 9.864, 14.872], [0.495, 4.638, 14.867], [-6.819, 5.685, 14.9], [-1.617, 10.916, 14.901], [2.553, 8.808, 14.935], [-2.641, 3.611, 14.937], [-1.598, 5.701, 16.506], [-0.553, 2.561, 16.519], [-5.772, 7.776, 16.504], [-4.735, 4.655, 16.515], [0.466, 9.864, 16.521], [1.511, 6.722, 16.508], [-3.7, 11.945, 16.516], [-2.661, 8.823, 16.506], [-3.691, 6.735, 18.182], [-2.646, 3.607, 18.178], [0.483, 4.647, 18.185], [-6.822, 5.69, 18.178], [-1.61, 10.912, 18.182], [-0.566, 7.776, 18.192], [2.566, 8.819, 18.177], [-4.741, 9.865, 18.179], [-5.78, 7.778, 19.844], [-4.735, 4.649, 19.85], [-1.605, 5.69, 19.848], [-0.56, 2.559, 19.85], [-3.694, 11.952, 19.854], [-2.651, 8.823, 19.833], [0.481, 9.866, 19.848], [1.524, 6.734, 19.845], [0.477, 4.642, 21.509], [-6.823, 5.695, 21.518], [-3.693, 6.737, 21.518], [-2.644, 3.602, 21.519], [2.567, 8.824, 21.518], [-4.74, 9.861, 21.512], [-1.603, 10.908, 21.515], [-0.566, 7.776, 21.515]]}, "structure_relaxed_in_r2scan": {"lattice_angstrom": [[4.174, 8.349, 0.0], [-8.349, 4.174, 0.0], [1.781, -5.154, 38.273]], "species": ["Ta", "Ta", "Ta", "Ta", "Ta", "Ta", "Ta", "Ta", "Ta", "Ta", "Ta", "Ta", "Ta", "Ta", "Ta", "Ta", "P", "P", "P", "P", "P", "P", "P", "In", "In", "In", "In", "In", "P", "P", "P", "P", "P", "In", "In", "In", "In", "In", "P", "P", "P", "P", "P", "In", "In", "In", "In", "In", "P", "P", "P", "P", "P", "In", "In", "In", "In", "In", "P", "P", "P", "P", "P", "In", "In", "In", "In", "In", "P", "P", "P", "P", "P", "In", "In", "In", "In", "In", "P", "P", "P", "P", "P", "In", "In", "In", "In", "In", "P", "P", "P", "P", "P", "In", "In", "In", "In", "In", "P", "P", "P", "P", "P", "P", "Ta", "Ta", "Ta", "Ta", "Ta", "Ta", "Ta", "Ta", "Ta", "Ta", "Ta", "Ta", "Ta", "Ta", "Ta", "Ta", "Ta", "Ta", "Ta", "Ta", "Ta", "Ta", "Ta", "Ta", "Ta", "Ta", "Ta", "Ta", "Ta", "Ta", "Ta", "Ta", "Ta", "Ta", "Ta", "Ta", "Ta", "Ta", "Ta", "Ta", "Ta", "Ta", "Ta", "Ta", "Ta", "Ta", "Ta", "Ta"], "cartesian_positions_angstrom": [[-1.281, 4.58, -15.201], [-5.47, 6.669, -15.191], [1.841, 5.626, -15.189], [-3.378, 10.84, -15.167], [-4.428, 3.537, -15.182], [0.784, 8.746, -15.173], [-2.335, 7.706, -15.144], [-0.255, 1.445, -15.125], [2.87, 7.729, -13.526], [-6.496, 4.572, -13.545], [0.794, 3.52, -13.51], [-4.404, 8.751, -13.443], [-2.351, 2.49, -13.474], [-3.367, 5.609, -13.46], [-0.244, 6.673, -13.403], [-1.28, 9.795, -13.295], [-1.264, 4.516, -12.545], [1.873, 5.598, -12.516], [-4.399, 3.561, -12.482], [0.858, 8.772, -12.48], [-3.442, 10.95, -12.473], [-5.493, 6.647, -12.501], [-2.351, 7.694, -12.418], [-1.501, 2.135, -10.545], [-1.748, 10.356, -10.383], [-6.953, 6.265, -10.256], [-1.422, 6.323, -10.132], [1.417, 6.258, -10.022], [-6.235, 4.143, -8.956], [2.114, 8.439, -8.922], [-2.085, 4.151, -8.932], [-6.27, 8.29, -8.807], [-2.071, 8.398, -8.769], [0.06, 8.43, -7.342], [-4.163, 4.213, -7.45], [-4.185, 8.342, -7.353], [0.02, -0.069, -7.436], [-0.044, 4.146, -7.343], [-4.169, 2.16, -5.892], [-4.173, 6.249, -5.901], [-4.175, 10.43, -5.891], [-0.0, 2.029, -5.911], [0.006, 6.282, -5.91], [2.087, 6.262, -4.428], [-2.087, 2.087, -4.428], [-2.087, 6.262, -4.428], [-2.087, 10.436, -4.428], [-6.262, 6.262, -4.428], [2.087, 8.349, -2.952], [-2.087, 4.174, -2.952], [-2.087, 8.349, -2.952], [-6.262, 4.174, -2.952], [2.087, 4.174, -2.952], [-4.174, 8.349, -1.476], [0.0, 0.0, -1.476], [0.0, 4.174, -1.476], [0.0, 8.349, -1.476], [-4.174, 4.174, -1.476], [-4.174, 10.436, 0.0], [0.0, 2.087, 0.0], [0.0, 6.262, 0.0], [-4.174, 2.087, 0.0], [-4.174, 6.262, 0.0], [-2.087, 6.262, 1.476], [-2.087, 10.436, 1.476], [-6.262, 6.262, 1.476], [2.087, 6.262, 1.476], [-2.087, 2.087, 1.476], [-2.087, 8.349, 2.952], [-6.262, 4.174, 2.952], [2.087, 4.174, 2.952], [2.087, 8.349, 2.952], [-2.087, 4.174, 2.952], [0.0, 4.174, 4.428], [0.0, 8.349, 4.428], [-4.174, 4.174, 4.428], [-4.174, 8.349, 4.428], [0.0, 0.0, 4.428], [-0.001, 6.261, 5.909], [-4.108, 2.081, 5.899], [-4.167, 6.284, 5.921], [-4.181, 10.413, 5.921], [-0.065, 2.094, 5.897], [-6.319, 6.326, 7.303], [2.073, 6.267, 7.408], [-2.084, 2.094, 7.491], [-2.074, 6.253, 7.41], [-2.03, 10.368, 7.304], [-6.262, 4.173, 8.629], [2.013, 8.312, 8.935], [-2.005, 4.22, 8.954], [-1.947, 8.361, 8.942], [1.933, 4.156, 8.94], [-4.182, 8.328, 10.119], [-4.272, 4.398, 10.196], [-4.083, 12.258, 10.191], [0.0, 7.875, 10.701], [0.008, 4.687, 10.724], [-3.573, 6.75, 12.18], [-4.86, 9.854, 12.179], [-6.838, 5.756, 12.176], [-1.587, 10.846, 12.183], [-2.557, 3.612, 12.352], [2.486, 8.824, 12.357], [-3.698, 11.949, 13.04], [-4.732, 4.653, 13.05], [1.418, 6.692, 13.167], [-1.517, 5.733, 13.205], [0.479, 9.898, 13.267], [-0.555, 2.532, 13.266], [-2.658, 8.859, 13.268], [-5.78, 7.746, 13.257], [-0.563, 7.795, 14.856], [-3.676, 6.745, 14.891], [-4.761, 9.853, 14.882], [0.481, 4.631, 14.861], [-6.819, 5.687, 14.89], [-1.61, 10.907, 14.893], [2.543, 8.802, 14.962], [-2.634, 3.617, 14.962], [-1.593, 5.707, 16.513], [-0.545, 2.55, 16.538], [-5.777, 7.77, 16.507], [-4.736, 4.659, 16.513], [0.466, 9.87, 16.547], [1.509, 6.717, 16.51], [-3.698, 11.94, 16.512], [-2.659, 8.827, 16.52], [-3.696, 6.74, 18.17], [-2.642, 3.622, 18.184], [0.49, 4.644, 18.192], [-6.818, 5.693, 18.163], [-1.607, 10.911, 18.157], [-0.566, 7.778, 18.197], [2.57, 8.806, 18.181], [-4.749, 9.856, 18.159], [-5.772, 7.778, 19.838], [-4.736, 4.65, 19.813], [-1.606, 5.694, 19.836], [-0.554, 2.561, 19.847], [-3.688, 11.945, 19.835], [-2.662, 8.818, 19.789], [0.488, 9.867, 19.812], [1.528, 6.734, 19.835], [0.481, 4.637, 21.49], [-6.82, 5.688, 21.483], [-3.694, 6.726, 21.495], [-2.642, 3.6, 21.475], [2.575, 8.829, 21.475], [-4.737, 9.86, 21.496], [-1.597, 10.909, 21.466], [-0.561, 7.776, 21.482]]}}], "notes_on_the_results": {"notes": ["in cell 1 the two interfaces together are rich in the semiconductor's anions, as the search could choose among a face's endings and add atoms; a real contact with fewer to draw on could have another barrier", "the chemical potentials given are in the middle of the range that the two crystals allow; the search could add or remove atoms at those, as if from a reservoir, and the interface energy includes what that gained; had the two crystals been their only source, with pure elements left over, the same cells would give about −0.4 J/m², or less if those elements reacted in turn"]}, "run_times": ["structure search with the learned potential PET-MAD, 4 runs (88 to 156 atoms): 432 to 866 s each on 16 vCPUs (AMD EPYC).", "r²SCAN relaxation in our DFT code (152 atoms): 255 s on 16 vCPUs (AMD EPYC).", "r²SCAN single point in our DFT code (152 atoms): 457 s on 60 vCPUs (AMD EPYC)."]}